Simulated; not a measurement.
{"formula": "CsCu2BrCl2", "space_group": "P2_1/m", "property": "refractive index and optical absorption", "method": {"name": "r²SCAN+rVV10 by independent particles, moved to HSE06's gap, without excitons, local fields, phonons or spin–orbit coupling", "program": "dft", "known_error": "In our tests on 54 crystals with direct gaps over 1.2 eV, it missed the refractive index measured below the gap by 3% on average, while Abbe numbers were about a quarter too high, and absorption near the edge was often only half the measured."}, "notes": ["The onsets share the error of HSE06's gap. In our tests on 80 compounds of Cu or Ag, HSE06 missed the measured gap by 0.35 eV on average, and was usually too narrow.", "The remaining notes are on the crystal's structure and ground state.", "r²SCAN binds monovalent Cu in halides too weakly against divalent Cu and the metal, by 0.3 to 0.5 eV for each Cu atom in our tests against measurement. So it makes the real CuCl, CuBr and CuI unstable, and halides with less Cu too stable.", "r²SCAN+rVV10 puts Cu's and Ag's filled d levels too high, so such a compound's gap is typically 1 to 2 eV too narrow, and can close."], "structure": {"cell": {"a": 7.528, "b": 5.697, "c": 7.452, "beta": 107}, "sites": [["Cs", "2e", 0.1583, 0.25, 0.3191], ["Cu", "4f", 0.379, 0.0227, 0.8386], ["Br", "2e", 0.6686, 0.25, 0.8989], ["Cl", "2e", 0.1137, 0.25, 0.7917], ["Cl", "2e", 0.6463, 0.25, 0.3955]], "relaxed_in": "r²SCAN+rVV10", "starting_structure": "a calculated one from the Open Quantum Materials Database"}, "values": {"refractive_index_at_long_wavelengths": 1.86, "electronic_permittivity": 3.46, "refractive_index_at_589_nm": 1.9, "refractive_index_at_589_nm_by_polarisation": {"nearly perpendicular to the ab plane": 1.87, "at 4° from a": 1.91, "along b": 1.92}, "birefringence_at_long_wavelengths": 0.041, "birefringence_at_589_nm": 0.042, "abbe_number": 30, "onset_of_direct_absorption_at_1_per_μm_eV": 3.77, "onset_above_band_gap_eV": 0.35, "onset_of_direct_absorption_at_10_per_μm_eV": 5.38, "direct_absorption_at_589_nm_per_μm": 0, "efficiency_of_an_ideal_solar_cell_0.5_μm_thick_by_direct_absorption_percent": 0.7}, "ground_state": {"method": "r²SCAN+rVV10", "program": "dft", "energy_above_hull_meV_per_atom": 12, "magnetic_order": "none"}, "notes_on_the_results": {"notes": ["Every transition is moved up by 1.28 eV, which makes the least direct gap 3.42 eV, as in HSE06. That is also its band gap.", "The transition across r²SCAN+rVV10's least direct gap, at Γ, is weak: its Kane energy 2|p|²/m is 0.25 eV, as a mean over polarisations. The first transition at that point whose mean Kane energy is 1 eV or more lies 3.03 eV higher.", "Direct absorption that is under 1 per μm, but can still matter in a thick piece, begins at the least direct gap of 3.42 eV.", "Some polarisation reaches 1 per μm at 3.50 eV, and at 3.86 eV all of them do, a spread of 0.36 eV. The first polarisation lies at 47° from a and the last at 5° from c, 55° apart."]}, "run_times": {"this_property": ["HSE06 single point with band energies (12 atoms, 36 k-points, bands at 6 k-points): 39 s on 16 vCPUs (Intel Xeon).", "r²SCAN+rVV10 single point with independent-particle optics (12 atoms, 60 k-points, 30-point k-mesh for the optics, 124 bands, k·p interpolation between the k-points): 95 s on 4 vCPUs (Intel Xeon).", "r²SCAN+rVV10 single point with independent-particle optics (12 atoms, 60 k-points, 1 k-point for the optics, 22 empty bands): 63 s on 4 vCPUs (Intel Xeon).", "Together these used 21 vCPU-minutes."]}}